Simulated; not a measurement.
{"formula": "Tb4Si3S12", "space_group": "P2_1/c", "property": "band gap", "method": {"name": "HSE06, without phonons or spin–orbit coupling", "program": "our DFT code", "known_error": "In our tests on six semiconductors with 4f electrons in the core, HSE06's gap was narrower than the measured one, mostly an edge of absorption, by 0.35 eV on average and by up to 0.6."}, "notes": ["Real 4f levels can lie within the gap, and absorb light below it.", "Coordinates of k are in the reciprocal axes of the conventional cell.", "The remaining notes are on the crystal's structure and ground state.", "Tb is calculated as trivalent, with its 4f electrons held in the core, so their moment and levels are left out. Its PAW file is pslibrary's, regenerated with an added f projector that was set by agreement with VASP."], "caution": "The crystal's structure or ground state is in some doubt; see the notes after the results.", "values": {"band_gap_eV": 3.29, "gap_type": "indirect", "valence_top_at": "zone-boundary point k = (0, 0.5, 0)", "conduction_bottom_at": "Γ", "least_direct_gap_eV": 3.38, "least_direct_gap_at": "Γ"}, "structure": {"cell": {"a": 9.905, "b": 11.053, "c": 17.205, "beta": 110.94}, "sites": [["Tb", "4e", 0.0158, 0.0176, 0.1254], ["Tb", "4e", 0.1036, 0.6253, 0.1329], ["Tb", "4e", 0.3156, 0.6507, 0.9408], ["Tb", "4e", 0.4691, 0.2382, 0.2898], ["Si", "4e", 0.0249, 0.2152, 0.7334], ["Si", "4e", 0.2577, 0.6187, 0.56], ["Si", "4e", 0.3983, 0.0511, 0.6181], ["S", "4e", 0.0661, 0.5431, 0.8132], ["S", "4e", 0.0974, 0.741, 0.4867], ["S", "4e", 0.1071, 0.2117, 0.8639], ["S", "4e", 0.1574, 0.6651, 0.3129], ["S", "4e", 0.1871, 0.2215, 0.1913], ["S", "4e", 0.1838, 0.056, 0.0269], ["S", "4e", 0.1921, 0.0243, 0.5251], ["S", "4e", 0.2644, 0.6524, 0.6835], ["S", "4e", 0.3814, 0.5239, 0.2289], ["S", "4e", 0.4471, 0.0641, 0.4064], ["S", "4e", 0.4587, 0.6563, 0.5528], ["S", "4e", 0.4778, 0.2276, 0.6278]], "relaxed_in": "r²SCAN", "starting_structure": "a measured one from the Crystallography Open Database"}, "ground_state": {"method": "r²SCAN", "program": "our DFT code", "energy_above_hull_meV_per_atom": 0, "band_gap_eV": 2.69, "magnetic_order_without_4f_moments": "none"}, "notes_on_the_results": {"notes": ["At their nearest, the two edges' k-points lie 0.28 Å⁻¹ apart.", "The remaining notes are on the crystal's structure and ground state.", "Learned potentials relaxed some other structures of this formula and put them higher, and DFT didn't calculate them, so one may still be lower."]}, "run_times": {"this_property": ["Our DFT code, HSE06 single point with band energies (76 atoms, 4 k-points, bands at 1 k-point): 21 min on 32 vCPUs (AMD EPYC)."]}}